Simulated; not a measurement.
{"formula": "RbAgCeCl6", "space_group": "P-31c", "property": "band gap", "method": {"name": "HSE06, without phonons or spin–orbit coupling, but for the values that name the coupling", "program": "dft", "known_error": "In our three tests on gaps that end in an empty f level, HSE06 without spin–orbit coupling lay 0 to 1.1 eV above the measured optical gap."}, "notes": ["HSE06's band edges were sought on its k-mesh, at points where the ground state's bands lie at or near their edges, and where its own levels pointed to a narrower gap. So a place that symmetry doesn't fix is usually taken from those bands, and is only rough.", "The change that spin–orbit coupling makes to the gap is from HSE06 made self-consistent with it.", "Coordinates of k are in the reciprocal axes of the conventional cell."], "structure": {"cell": {"a": 6.794, "c": 14.676}, "sites": [["Rb", "2b", 0, 0, 0], ["Ag", "2c", "1/3", "2/3", 0.25], ["Ce", "2d", "2/3", "1/3", 0.25], ["Cl", "12i", 0.0091, 0.3637, 0.6442]], "relaxed_in": "r²SCAN+rVV10", "starting_structure": "a calculated one from the Alexandria database"}, "values": {"band_gap_eV": 2.09, "gap_type": "direct", "valence_top_at": "near k = (0.67, −0.33, 0.33)", "conduction_bottom_at": "near k = (0.67, −0.33, 0.33)", "least_direct_gap_eV": 2.09, "band_gap_with_spin_orbit_eV": 1.92, "gap_type_with_spin_orbit": "indirect, but nearly direct", "conduction_bottom_with_spin_orbit_at": "Γ", "least_direct_gap_with_spin_orbit_eV": 1.93}, "ground_state": {"method": "r²SCAN+rVV10", "program": "dft", "energy_above_hull_meV_per_atom": 46, "band_gap_eV": 0.79, "magnetic_order": "none"}, "notes_on_the_results": {"notes": ["The conduction bands are as low at Γ, to within 0.01 eV."]}, "run_times": {"this_property": ["HSE06 single point with band energies (18 atoms, 32 k-points, bands at 1 k-point): 75 s on 32 vCPUs (AMD EPYC).", "HSE06 single point with band energies (18 atoms, 12 k-points, bands at 2 k-points): 72 s on 16 vCPUs (AMD EPYC).", "r²SCAN+SOC single point with band energies (18 atoms, 32 k-points, with a search for the band edges over many further k-points): 15 s on 16 vCPUs (AMD EPYC).", "HSE06+SOC single point with band energies (18 atoms, 12 k-points, bands at 1 k-point): 9.4 min on 32 vCPUs (Intel Xeon).", "r²SCAN single point, 2 runs (18 atoms): 13 s (32 k-points) and 17 s (75 k-points) on 4 vCPUs (AMD EPYC).", "r²SCAN single point with band energies, 2 runs (18 atoms, 48 k-points): 9 s (bands at 16 k-points) and 12 s (bands at 36 k-points) on 16 vCPUs (AMD EPYC).", "Together these used 6.2 vCPU-hours."]}}